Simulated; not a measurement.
{"formula": "CsLa2CuSe4", "space_group": "Cmcm", "property": "effective masses", "method": {"name": "r²SCAN+rVV10 without spin–orbit coupling or phonons, as the bare bands' conductivity masses, averaged over each edge's carriers at 300 K", "program": "The DFT code and BoltzTraP2 26.3.1", "known_error": "In our tests against HSE06 with spin–orbit coupling, r²SCAN's mean masses were 8% off for the electrons of 12 semiconductors and 13% off for the holes of nine, which were mostly too light."}, "notes": ["A carrier's mass is the harmonic mean over directions.", "The distance to the next band is the least at one k-point, among the states within 0.1 eV of the edge.", "Spin–orbit coupling splits a degenerate valence top, and can make the holes' density-of-states mass lighter.", "Coordinates of k are in the reciprocal axes of the conventional cell.", "The remaining notes are on the crystal's structure and ground state.", "r²SCAN+rVV10 puts Cu's and Ag's filled d levels too high, so such a compound's gap is typically 0.6 to 1.1 eV too narrow, and can close."], "values": {"electron_mass_mₑ": 0.72, "electron_masses_by_direction_mₑ": {"along a": 0.38, "along b": 0.98, "along c": 1.9}, "electron_density_of_states_mass_mₑ": 0.87, "effective_density_of_conduction_states_at_300_K_per_cm3": 2e+19, "conduction_bottom_at": "zone-boundary point k = (0, 1, 0)", "distance_to_the_next_conduction_band_eV": 0.0, "hole_mass_mₑ": 2.6, "hole_masses_by_direction_mₑ": {"along a": 1.2, "along c": 4.0, "along b": 12}, "hole_density_of_states_mass_mₑ": 4.7, "effective_density_of_valence_states_at_300_K_per_cm3": 2.5e+20, "valence_top_at": "zone-boundary point k = (0, 1, 0.5)", "distance_to_the_next_valence_band_eV": 0.0}, "structure": {"cell": {"a": 4.308, "b": 15.065, "c": 14.751}, "sites": [["Cs", "4c", 0, 0.104, 0.25], ["La", "8f", 0, 0.3652, 0.0601], ["Cu", "4c", 0, 0.834, 0.25], ["Se", "4a", 0, 0, 0], ["Se", "4c", 0, 0.4201, 0.25], ["Se", "8f", 0, 0.2599, 0.6133]], "relaxed_in": "r²SCAN+rVV10", "starting_structure": "a measured one from the Crystallography Open Database"}, "ground_state": {"method": "r²SCAN+rVV10", "program": "dft", "energy_above_hull_meV_per_atom": 0, "magnetic_order": "none"}, "notes_on_the_results": {"notes": ["Two bands meet at the valence top."]}, "run_times": {"this_property": ["r²SCAN+rVV10 single point with band energies, 6 runs (16 atoms, 24 k-points): from 11 s (bands at 19 k-points) to 50 s (bands at 320 k-points) on 16 vCPUs (AMD EPYC), summing to 3.1 min.", "r²SCAN+rVV10 single point with band energies (16 atoms, 24 k-points, bands at 1 k-point): 17 s on 4 vCPUs (AMD EPYC).", "BoltzTraP2, band interpolation and Boltzmann transport (16 atoms, 7 bands, 433 irreducible k-points): 26 s on 4 vCPUs (Intel Xeon).", "Together these used 52 vCPU-minutes."]}}